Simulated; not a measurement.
{"formula": "Ti3Co", "space_group": "Pnma", "property": "magnetic ground state among collinear orders", "method": {"name": "r²SCAN", "program": "dft", "known_error": "On metals of V to Ni other than oxides and halides in our tests, it told rightly whether a magnet has a net moment or is an antiferromagnet in 82 of 96, made strong magnets' net moments 14% too large on average, and gave moments to 13 of 22 that have no magnetic order. Its competing phases and elements may have used any of our builds. Put on one zero, their energies agreed within 0.13 meV per atom in nine of ten, but about one magnetic run in fifty ended in another state."}, "notes": ["The moments are spins alone, and a site's is that within a sphere whose radius is about 0.4 of its atom's shortest bond.", "The polarisation is averaged over about 0.1 eV.", "Moments that are too large can reverse the polarisation's sign, as they do in iron.", "r²SCAN puts the magnetic metals Cr, Fe and Co too low in energy beside many of their compounds, so one that has been made can seem unstable, most of all where that element is among its competing phases.", "In our tests r²SCAN made most magnetic metals' net moments too large, a few by over half. A weak moment can be several times too large, and even a large one may not be real."], "caution": "Some of these results are doubtful; see the notes after them.", "values": {"magnetic_order": "ferromagnetic", "kind_of_order_is_decided_in_this_method": false, "net_moment_μB_per_formula_unit": 0.35, "magnetisation_T": 0.067, "site_moments_μB": {"Co": 0.38}, "spin_polarisation_at_fermi_level_percent": 8, "list_of_orders": [{"order": "parallel spins", "energy_meV_per_magnetic_atom": 0}, {"order": "spins opposed in all of the Co–Co pairs at 3.08 Å, half at 4.57 Å and all at 5.39 Å", "energy_meV_per_magnetic_atom": 0.6}, {"order": "spins opposed in half of the Co–Co pairs at 3.08 Å, none at 4.57 Å and all at 5.39 Å", "energy_meV_per_magnetic_atom": 1.3}, {"order": "spins opposed in none of the Co–Co pairs at 3.08 Å, half at 4.57 Å and none at 5.39 Å (0.2 μB on Co)", "energy_meV_per_magnetic_atom": 3.1}]}, "structure": {"cell": {"a": 5.337, "b": 8.56, "c": 5.389}, "sites": [["Ti", "4c", 0.0207, 0.25, 0.1593], ["Ti", "8d", 0.2096, 0.0516, 0.6409], ["Co", "4c", 0.3941, 0.25, 0.8931]], "relaxed_in": "r²SCAN", "starting_structure": "a calculated one, made by putting other elements into a structure from the Materials Project or the Crystallography Open Database and relaxing it with the learned potential PET-OMat"}, "ground_state": {"method": "r²SCAN", "program": "dft", "energy_above_hull_meV_per_atom": 96}, "notes_on_the_results": {"notes": ["By their coarse meshes of k-points, the list's energies can be several meV off.", "Another structure of this formula, one built by analogy in space group Cmcm, lies 29 meV per atom below the crystal.", "The magnetic order is undecided, since the lowest states are too close to rank with confidence. One of them has opposed spins and no net moment, and the values are for another. DFT often gives a metal weak moments that the real one lacks, so this one's may not be real.", "This is the lowest state found from 15 collinear starts. The list's distances and energies, per Co, are from rougher runs with fewer k-points, on the structure relaxed from parallel spins. With the two compared states relaxed and with the full k-points, the best other state lies 0.9 meV per Co higher. The list leaves out further states, from +3.5 up."]}}